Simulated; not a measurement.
{"formula": "LiCa2Mn2Si5O14(OH)", "space_group": "P-1", "property": "band gap and magnetic moments under pressure", "method": {"name": "r²SCAN+U (U = 1.7 eV on Mn), from cells of slightly less and more volume with the shape and atoms relaxed, at 0 K", "program": "dft", "known_error": "In our tests of r²SCAN on nine mostly stiff crystals without moments, the gap's dE/d ln V was on average 1.0 eV from the measured one and its dE/dP 7 meV per GPa, though a soft crystal's error per GPa can be many times that, and those tests say nothing of a magnet's slopes."}, "notes": ["The remaining notes are on the crystal's structure and ground state.", "In our tests on oxides of divalent Mn or Ni, the gap in r²SCAN with a U was mostly too narrow, by up to 1.8 eV.", "r²SCAN+U can choose the wrong magnetic order, or give one to a crystal that really has none."], "caution": "Some of these results are doubtful; see the notes after them.", "values": {"gap_slope_with_pressure_meV_per_GPa": null, "gap_slope_with_log_volume_eV": null, "least_direct_gap_slope_with_log_volume_eV": null, "log_moment_slope_with_log_volume": 0.02, "hydrostatic_bulk_modulus_GPa": 99.0}, "structure": {"cell": {"a": 6.843, "b": 7.691, "c": 11.761, "alpha": 106.14, "beta": 92, "gamma": 94.71}, "sites": [["Li", "2i", 0.1798, 0.3606, 0.3926], ["Ca", "2i", 0.2178, 0.7646, 0.9767], ["Ca", "2i", 0.3605, 0.1892, 0.5597], ["Mn", "2i", 0.3179, 0.957, 0.2638], ["Mn", "2i", 0.4411, 0.4073, 0.8524], ["H", "2i", 0.0139, 0.0803, 0.379], ["Si", "2i", 0.0754, 0.5347, 0.1791], ["Si", "2i", 0.149, 0.7188, 0.4479], ["Si", "2i", 0.2064, 0.0009, 0.7812], ["Si", "2i", 0.2829, 0.1923, 0.0494], ["Si", "2i", 0.3924, 0.6566, 0.6531], ["O", "2i", 0.0019, -0.0016, 0.2909], ["O", "2i", 0.0479, 0.215, 0.4906], ["O", "2i", 0.0905, 0.557, 0.3234], ["O", "2i", 0.1166, 0.3175, 0.12], ["O", "2i", 0.1406, 0.4573, 0.8734], ["O", "2i", 0.1638, 0.0685, 0.9217], ["O", "2i", 0.245, 0.6734, 0.1516], ["O", "2i", 0.2528, 0.5992, 0.5272], ["O", "2i", 0.2644, 0.7902, 0.7556], ["O", "2i", 0.3064, 0.8782, 0.4341], ["O", "2i", 0.3357, 0.0392, 0.1097], ["O", "2i", 0.3782, 0.1234, 0.7429], ["O", "2i", 0.411, 0.2305, 0.371], ["O", "2i", 0.4321, 0.477, 0.6886], ["O", "2i", 0.4639, 0.3227, 0.0259]], "relaxed_in": "r²SCAN+U (U = 1.7 eV on Mn)", "starting_structure": "a measured one from the Crystallography Open Database"}, "ground_state": {"method": "r²SCAN+U", "program": "dft", "energy_above_hull_meV_per_atom": 0, "band_gap_eV": 3.81, "magnetic_order": "antiferromagnetic", "kind_of_order_is_decided_in_this_method": false}, "notes_on_the_results": {"notes": ["With 2% less and more volume (steps of 0.02 in ln V), and the shape and atoms relaxed, in the same magnetic order, the pressure changes by +2.06 and −1.90 GPa, which is a bulk modulus of 99.0 GPa. Each 1% of volume changes a by 0.40%, b by 0.32% and c by 0.33%, and the angles too.", "The r²SCAN+U gap changes by −19 meV when squeezed and by +10 meV when stretched. Those make no single slope. The squeezed side alone gives a dE/d ln V of 0.93 eV and the stretched side 0.50, and neither counts as a result.", "The least direct gap changes by −19 meV when squeezed and by +10 meV when stretched. Those make no single slope. The squeezed side alone gives a dE/d ln V of 0.93 eV and the stretched side 0.50, and neither counts as a result.", "The integral of the spin density's size, which is 0.38 μB per atom, changes by −0.04% when squeezed and by +0.04% when stretched, so d ln m/d ln V is 0.02.", "The remaining notes are on the crystal's structure and ground state.", "The magnetic order is undecided, since the lowest states are too close to rank with confidence."]}, "run_times": {"this_property": ["r²SCAN+U relaxation in a fixed cell, 9 runs (104 atoms, 48 k-points, spin-polarised): from 3.5 min (6 steps) to 11 min (8 steps) on 16 vCPUs, summing to 66 min.", "r²SCAN+U single point with band energies, 3 runs (104 atoms, 48 k-points, bands at 40 k-points, spin-polarised): 3.3 to 9.7 min each on 16 vCPUs (Intel Xeon), summing to 17 min.", "Together these used 22 vCPU-hours."]}}